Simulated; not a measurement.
{"material": "amorphous Hf₄₄Ba₂₇Si₂₀Al₉ oxide", "family": "optical oxide films and glasses", "design": {"base": "Hf", "second": "Al", "second_percent": 9, "third": "Ba", "third_percent": 27, "fourth": "Si", "fourth_percent": 20}, "nominal_atomic_percent": {"Al": 3.35, "Ba": 10.06, "Hf": 16.39, "O": 62.76, "Si": 7.45}, "method": "One cell of this glass, which learned potentials quenched from the melt and DFT then relaxed. One cell's values scatter about the glass's. Springs kept the hot anions from pairing. So fast a quench leaves more disorder than a real glass has, and the composition may really crystallise or unmix. VASP then calculated the cells in r²SCAN+rVV10 at one k-point, without spin. A learned potential proposes how the ions follow a strain or a field, and directions in which it slides are pinned. That can leave one cell's modulus a fifth too high. The moduli are Voigt's averages, an upper bound. Neighbours are counted within 1.32 times the cation's usual distance to its three nearest anions, and their means are over the cations. The mean bond length averages each kind of bond's median. The formation energy is from the elements' crystals and molecules, with no correction. The electrons' responses are plain r²SCAN's. The spectrum is of independent electrons on a finer mesh, with the empty bands raised by HSE06's shift. Tauc's line is fitted where α is 30,000 to 200,000 per cm, and no gap is given where it ends well below the cells' lowest transitions. The index is at 633 nm, from ε∞ in a finite field, with that spectrum's dispersion.", "check_against_measurements": {"summary": "Against measurements on dense films and bulk glasses of oxides and oxynitrides, this method's mean error, and its root-mean-square error in a change, were: density 1% low and 5% (45 cases); Young's modulus 18% low and 21% (29 cases); index 1% high and 3% (34 cases); dielectric constant κ 3% low and 37% (76 cases); Tauc gap 13% low and 23% (31 cases, and 1 with no value). Over amorphous materials of all sorts, they were 1% high and 2% for 50 bond lengths, and 1% high and 13% for 53 coordination numbers. No formation energy or thermal conductivity was compared.", "properties": {"density": {"bar": "met", "least_change_taken_as_resolved": "12%"}, "Young's modulus": {"bar": "missed, with an error in a change of 21% (23% among films), against a bar of 11% and 64% for predicting no change", "least_change_taken_as_resolved": "26%"}, "refractive index": {"bar": "missed, with an error in a change of 4.1% among films, against a bar of 3.5% and 19% for predicting no change", "least_change_taken_as_resolved": "7%"}, "dielectric constant κ": {"bar": "missed, with an error in a change of 37% (45% among films), against a bar of 15% and 90% for predicting no change", "least_change_taken_as_resolved": "57%"}, "Tauc gap": {"bar": "missed, with an error in a change of 23%, against a bar of 9% and 39% for predicting no change", "least_change_taken_as_resolved": "26%"}, "mean bond length": {"bar": "missed, with an error in a change of 2.7% among films, against a bar of 2% and 22% for predicting no change", "least_change_taken_as_resolved": "4%"}, "mean coordination number": {"bar": "missed, with an error in a change of 13% (15% among films), against a bar of 10% and 69% for predicting no change", "least_change_taken_as_resolved": "17%"}}}, "atoms_in_the_cell": {"Al": 4, "Ba": 10, "Hf": 16, "O": 62, "Si": 7}, "density_g_per_cm3": 6.125, "mean_coordination": 5.703, "mean_bond_length_angstrom": 2.24, "formation_energy_ev_per_atom": -3.431, "static_dielectric_constant": 12.397, "refractive_index": 1.823, "tauc_gap_ev": 5.656, "electronic_dielectric_constant": 3.248, "hse06_gap_between_levels_at_gamma_ev": 5.028, "failures": ["It gave no elastic constants. They came out unstable, which this method's noise can cause."], "structure_from_the_learned_potential": {"cubic_cell_side_angstrom": 11.508, "positions_angstrom": {"Al": [[4.753, 3.071, 8.307], [2.202, 5.148, 1.314], [0.007, 5.68, 10.87], [8.973, 4.384, 9.52]], "Ba": [[5.041, 0.218, 5.402], [10.979, 3.468, 6.335], [3.175, 7.457, 4.625], [3.028, 3.719, 4.622], [9.195, 8.215, 4.297], [10.645, 9.139, 11.273], [3.118, 11.446, 10.032], [6.76, 10.846, 1.644], [0.757, 10.371, 3.934], [7.185, 9.22, 8.593]], "Hf": [[7.102, 3.314, 4.63], [7.959, 5.918, 6.523], [1.653, 1.839, 1.404], [8.908, 4.975, 2.774], [3.807, 7.931, 0.624], [2.002, 7.333, 8.791], [7.269, 6.564, 11.027], [7.534, 2.854, 0.753], [5.622, 5.471, 1.973], [10.162, 7.392, 8.137], [2.113, 3.548, 9.274], [7.879, 1.949, 7.484], [10.693, 11.021, 7.545], [10.943, 2.274, 10.307], [8.834, 0.007, 4.929], [10.112, 1.94, 2.522]], "O": [[7.69, 6.11, 1.568], [9.329, 3.228, 3.998], [0.44, 2.732, 8.595], [8.018, 0.244, 8.698], [9.404, 3.631, 1.387], [4.446, 11.087, 2.97], [1.039, 11.274, 6.969], [7.45, 10.294, 4.382], [4.145, 2.782, 10.023], [3.133, 2.952, 7.659], [3.757, 5.955, 1.13], [8.606, 7.689, 10.249], [8.934, 5.684, 8.372], [5.152, 4.742, 8.382], [4.798, 5.626, 3.665], [2.572, 7.897, 10.654], [6.127, 1.556, 11.437], [10.504, 4.321, 10.387], [10.439, 6.133, 3.218], [11.144, 1.621, 0.776], [7.858, 5.547, 4.534], [5.77, 7.403, 0.761], [1.434, 6.413, 2.286], [5.968, 1.948, 7.878], [1.302, 5.44, 5.536], [8.409, 10.596, 11.036], [5.442, 3.828, 0.676], [3.818, 7.12, 7.914], [11.474, 7.031, 9.714], [7.695, 4.59, 10.704], [7.479, 1.451, 5.456], [1.48, 2.087, 10.78], [2.311, 3.613, 2.099], [1.829, 5.353, 8.667], [3.664, 1.658, 0.805], [10.436, 0.344, 9.612], [10.265, 6.118, 6.157], [9.696, 1.062, 6.671], [2.066, 11.272, 1.633], [5.284, 2.784, 4.795], [6.988, 3.898, 2.626], [10.066, 10.179, 5.82], [8.542, 7.854, 6.914], [1.506, 4.862, 11.244], [0.532, 7.426, 7.25], [8.807, 1.792, 10.881], [11.102, 8.556, 2.271], [8.054, 1.469, 2.071], [3.712, 11.231, 7.603], [2.057, 9.38, 8.365], [7.737, 3.847, 6.534], [9.945, 0.093, 3.345], [3.067, 8.872, 2.29], [5.929, 6.977, 9.534], [4.264, 10.049, 0.474], [0.563, 1.857, 3.183], [9.203, 2.92, 8.623], [0.426, 7.843, 4.72], [2.777, 9.774, 5.641], [6.156, 6.627, 6.909], [10.846, 6.518, 0.726], [10.156, 9.358, 8.534]], "Si": [[0.289, 6.659, 5.779], [3.47, 10.457, 1.889], [11.42, 6.969, 2.196], [5.197, 6.319, 8.2], [4.775, 2.476, 0.012], [8.803, 0.334, 10.129], [2.446, 10.356, 7.108]]}}, "structure_relaxed_by_dft": {"cubic_cell_side_angstrom": 11.442, "positions_angstrom": {"Al": [[4.698, 3.045, 8.252], [2.217, 5.101, 1.292], [0.009, 5.638, 10.812], [8.905, 4.359, 9.458]], "Ba": [[5.041, 0.249, 5.411], [10.95, 3.44, 6.245], [3.242, 7.42, 4.752], [3.043, 3.701, 4.64], [9.138, 8.16, 4.241], [10.579, 9.13, 11.209], [3.044, 11.336, 10.063], [6.73, 10.766, 1.671], [0.774, 10.306, 3.934], [7.063, 9.198, 8.44]], "Hf": [[7.139, 3.293, 4.51], [7.918, 5.88, 6.434], [1.616, 1.808, 1.42], [8.953, 4.98, 2.659], [3.741, 7.865, 0.698], [1.949, 7.305, 8.767], [7.263, 6.572, 10.94], [7.461, 2.839, 0.734], [5.642, 5.494, 1.945], [10.046, 7.365, 8.137], [2.061, 3.517, 9.205], [7.821, 1.952, 7.406], [10.69, 10.958, 7.5], [10.845, 2.238, 10.257], [8.785, 11.398, 4.929], [10.02, 1.864, 2.497]], "O": [[7.731, 6.198, 1.538], [9.321, 3.223, 3.93], [0.416, 2.627, 8.529], [7.894, 0.25, 8.642], [9.382, 3.557, 1.323], [4.431, 11.095, 2.983], [1.097, 11.286, 6.9], [7.345, 10.178, 4.537], [4.08, 2.756, 9.955], [3.094, 2.973, 7.562], [3.781, 5.868, 1.085], [8.62, 7.637, 10.088], [8.846, 5.63, 8.296], [5.135, 4.705, 8.364], [4.832, 5.682, 3.635], [2.544, 7.889, 10.628], [6.07, 1.52, 11.339], [10.448, 4.292, 10.297], [10.501, 6.062, 3.274], [11.06, 1.502, 0.778], [7.886, 5.537, 4.442], [5.734, 7.398, 0.738], [1.504, 6.46, 2.181], [5.901, 1.939, 7.76], [1.306, 5.421, 5.52], [8.316, 10.495, 10.968], [5.411, 3.785, 0.682], [3.763, 7.058, 7.874], [11.404, 7.027, 9.714], [7.653, 4.59, 10.669], [7.47, 1.445, 5.386], [1.439, 2.103, 10.75], [2.22, 3.597, 2.133], [1.724, 5.321, 8.606], [3.616, 1.659, 0.825], [10.336, 0.319, 9.55], [10.191, 6.087, 6.119], [9.632, 1.026, 6.645], [2.05, 11.185, 1.62], [5.303, 2.778, 4.639], [7.02, 3.974, 2.536], [10.076, 10.1, 5.784], [8.471, 7.821, 6.868], [1.523, 4.834, 11.157], [0.495, 7.398, 7.238], [8.726, 1.744, 10.849], [11.017, 8.498, 2.243], [7.907, 1.506, 2.148], [3.75, 11.151, 7.662], [1.985, 9.353, 8.325], [7.706, 3.825, 6.445], [9.79, 11.425, 3.261], [3.077, 8.839, 2.385], [5.917, 6.962, 9.447], [4.258, 9.976, 0.518], [0.514, 1.771, 3.208], [9.116, 2.88, 8.598], [0.465, 7.83, 4.716], [2.84, 9.762, 5.634], [6.083, 6.572, 6.813], [10.73, 6.373, 0.779], [10.094, 9.333, 8.488]], "Si": [[0.281, 6.637, 5.761], [3.466, 10.405, 1.927], [11.389, 6.922, 2.191], [5.165, 6.281, 8.139], [4.728, 2.454, 0.006], [8.699, 0.306, 10.057], [2.469, 10.334, 7.098]]}}, "run_times": ["melt and quench on the learned potential PET-MAD-S 1.6, 5 runs (97 to 100 atoms): 4,236 to 5,547 s each on 4 vCPUs (AMD EPYC, Intel Xeon).", "r²SCAN+rVV10 relaxation in VASP, 6 runs (97 to 100 atoms): 329 to 748 s each on 16 vCPUs (AMD EPYC, Intel Xeon).", "r²SCAN response to a field in VASP, 4 runs (99 to 100 atoms): 935 to 3,220 s each on 16 vCPUs (AMD EPYC, Intel Xeon).", "r²SCAN+rVV10 force constants in VASP, 4 runs (99 to 100 atoms): 502 to 773 s each on 16 vCPUs (AMD EPYC, Intel Xeon).", "r²SCAN+rVV10 elastic constants in VASP, 4 runs (97 to 99 atoms): 847 to 1,792 s each on 16 vCPUs (AMD EPYC).", "HSE06 levels in VASP, 4 runs (99 to 100 atoms): 249 to 337 s each on 16 vCPUs (AMD EPYC).", "r²SCAN optical spectrum in VASP, 4 runs (99 to 100 atoms): 552 to 1,020 s each on 16 vCPUs (AMD EPYC, Intel Xeon).", "r²SCAN+rVV10 elastic constants in VASP, with no result, 2 runs: 1,011 to 1,060 s each on 16 vCPUs (AMD EPYC).", "melt and quench on the learned potential PET-MAD-S 1.6 (with VASP's single points, to correct its pressure) (99 atoms): 5,863 s on 4 vCPUs (AMD EPYC)."]}